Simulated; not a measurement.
{"formula": "Sr3Al2Si2", "space_group": "Immm", "property": "shifts of the vibrations at Γ with pressure", "method": {"name": "harmonic modes at Γ, from force constants by perturbation theory in r²SCAN, in cells with 2% less and more volume, with the shape and atoms relaxed", "program": "The DFT code, with our own scripts for the modes and their slopes", "known_error": "In our only test on a metal, Sb, the slope was nearly twice the measured one, while in 14 insulators without moments, half of 62 measured slopes, all under 10 cm⁻¹ per GPa, were met within 0.4."}, "notes": ["A Grüneisen parameter is −d ln ν/d ln V, and a slope is that times the frequency over the bulk modulus, both at zero pressure and 0 K.", "In our tests, two codes' Grüneisen parameters differed by up to 0.15 for lines above 170 cm⁻¹, and mostly by up to 0.4 for those from 90 to 150, and none under 90 was compared. For a line near 90 cm⁻¹ that pressure softens fast, they were −5.9 and −4.4.", "In our tests on 20 non-magnetic metals in r²SCAN, 1.5 times the k-points along each axis changed the highest line's Grüneisen parameter by 3% or less in 18, and by 10 and 14% in the other two.", "The k-points can move a metal's low modes far: in our tests a denser mesh raised one by half in one metal, and made a large imaginary one real in another."], "caution": "Some of these results are doubtful; see the notes after them.", "structure": {"cell": {"a": 4.206, "b": 4.85, "c": 19.185}, "sites": [["Sr", "2a", 0, 0, 0], ["Sr", "4j", 0.5, 0, 0.1848], ["Al", "4i", 0, 0, 0.4331], ["Si", "4j", 0.5, 0, 0.3612]], "relaxed_in": "r²SCAN", "starting_structure": "a measured one from the Crystallography Open Database"}, "values": {"highest_mode_slope_cm-1_per_GPa": 8.9, "highest_mode_gruneisen_parameter": 1.01, "least_gruneisen_parameter_of_modes_from_50_cm-1": 0.6, "modes": [{"frequency_cm-1": 79, "symmetry": "B2g", "allowed_in": "Raman", "gruneisen_parameter": 0.7, "slope_cm-1_per_GPa": 1.3, "kinetic_energy_and_motion": "Sr 91%"}, {"frequency_cm-1": 86, "symmetry": "B3g", "allowed_in": "Raman", "gruneisen_parameter": 0.6, "slope_cm-1_per_GPa": 1.1, "kinetic_energy_and_motion": "Sr 67%, Si 23%"}, {"frequency_cm-1": 91, "symmetry": "B3u", "allowed_in": "infrared", "gruneisen_parameter": 1.4, "slope_cm-1_per_GPa": 2.8, "kinetic_energy_and_motion": "Sr 89%"}, {"frequency_cm-1": 95, "symmetry": "B2u", "allowed_in": "infrared", "gruneisen_parameter": 1.7, "slope_cm-1_per_GPa": 3.6, "kinetic_energy_and_motion": "Sr 95%"}, {"frequency_cm-1": 104, "symmetry": "B1u", "allowed_in": "infrared", "gruneisen_parameter": 1.4, "slope_cm-1_per_GPa": 3.1, "kinetic_energy_and_motion": "Sr 97%"}, {"frequency_cm-1": 120, "symmetry": "Ag", "allowed_in": "Raman", "gruneisen_parameter": 1.7, "slope_cm-1_per_GPa": 4.5, "kinetic_energy_and_motion": "Sr 99%"}, {"frequency_cm-1": 157, "symmetry": "B3u", "allowed_in": "infrared", "gruneisen_parameter": 1.5, "slope_cm-1_per_GPa": 5.2, "kinetic_energy_and_motion": "Sr 40%, Si 31%, Al 29%"}, {"frequency_cm-1": 157, "symmetry": "B1u", "allowed_in": "infrared", "gruneisen_parameter": 2.1, "slope_cm-1_per_GPa": 7.2, "kinetic_energy_and_motion": "Si 41%, Sr 32%, Al 27%"}, {"frequency_cm-1": 159, "symmetry": "B2g", "allowed_in": "Raman", "gruneisen_parameter": 1.1, "slope_cm-1_per_GPa": 4.0, "kinetic_energy_and_motion": "Si 46%, Al 45%"}, {"frequency_cm-1": 160, "symmetry": "B3g", "allowed_in": "Raman", "gruneisen_parameter": 1.9, "slope_cm-1_per_GPa": 6.6, "kinetic_energy_and_motion": "Si 77%, Sr 23%"}, {"frequency_cm-1": 167, "symmetry": "B2u", "allowed_in": "infrared", "gruneisen_parameter": 1.8, "slope_cm-1_per_GPa": 6.6, "kinetic_energy_and_motion": "Si 71%, Sr 25%"}, {"frequency_cm-1": 183, "symmetry": "B3g", "allowed_in": "Raman", "gruneisen_parameter": 1.09, "slope_cm-1_per_GPa": 4.4, "kinetic_energy_and_motion": "Al 89%"}, {"frequency_cm-1": 207, "symmetry": "B2u", "allowed_in": "infrared", "gruneisen_parameter": 0.97, "slope_cm-1_per_GPa": 4.4, "kinetic_energy_and_motion": "Al 80%"}, {"frequency_cm-1": 224, "symmetry": "Ag", "allowed_in": "Raman", "gruneisen_parameter": 1.31, "slope_cm-1_per_GPa": 6.5, "kinetic_energy_and_motion": "Si 87%"}, {"frequency_cm-1": 311, "symmetry": "B1u", "allowed_in": "infrared", "gruneisen_parameter": 0.86, "slope_cm-1_per_GPa": 5.9, "kinetic_energy_and_motion": "Al 57%, Si 43%; stretches Al–Si"}, {"frequency_cm-1": 364, "symmetry": "B3u", "allowed_in": "infrared", "gruneisen_parameter": 1.26, "slope_cm-1_per_GPa": 10.1, "kinetic_energy_and_motion": "Si 50%, Al 49%; stretches Al–Si"}, {"frequency_cm-1": 366, "symmetry": "B2g", "allowed_in": "Raman", "gruneisen_parameter": 1.19, "slope_cm-1_per_GPa": 9.6, "kinetic_energy_and_motion": "Al 52%, Si 48%; stretches Al–Si"}, {"frequency_cm-1": 399, "symmetry": "Ag", "allowed_in": "Raman", "gruneisen_parameter": 1.01, "slope_cm-1_per_GPa": 8.9, "kinetic_energy_and_motion": "Al 87%; stretches Al–Si"}], "bulk_modulus_GPa": 45, "percent_change_of_axes_for_1_percent_of_volume": {"a": 0.26, "b": 0.42, "c": 0.32}}, "ground_state": {"method": "r²SCAN", "program": "dft", "energy_above_hull_meV_per_atom": 0, "magnetic_order": "none"}, "notes_on_the_results": {"notes": ["If it's really a metal, free electrons largely hide the infrared lines.", "A separate calculation of its harmonic spectrum, by frozen waves, found no imaginary mode at its own wavevectors."]}, "run_times": {"this_property": ["r²SCAN relaxation in a fixed cell, 6 runs (7 atoms, 480 k-points): from 7 s (1 step) to 14 s (4 steps) on 16 vCPUs (AMD EPYC), summing to 67 s.", "r²SCAN DFPT Γ-point phonons with their ground state, 3 runs (7 atoms, 480 k-points): 6.4 to 7.3 min each on 16 vCPUs (AMD EPYC), summing to 20 min.", "Together these used 5.8 vCPU-hours."]}}